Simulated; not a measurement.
{"formula": "Ce4As3", "space_group": "I-43d", "property": "a calculation that gave no result", "of": {"calculation": "small strains"}, "method": {"name": "small strains, for the crystal as relaxed in r²SCAN+rVV10", "program": "The DFT code for the ground state"}, "notes": ["The remaining notes are on the crystal's structure and ground state.", "r²SCAN leaves the 4f electron of trivalent Ce at the Fermi level, which can make an insulator a metal. A partly filled 4f shell has several states in r²SCAN, and a calculation can end in one that is up to 0.1 eV per atom above the lowest.", "r²SCAN+rVV10 can give a metal moments that are too large, or that the real one lacks, and can choose the wrong order."], "caution": "The crystal's structure or ground state is in some doubt; see the notes after the results.", "structure": {"cell": {"a": 9.064}, "sites": [["Ce", "16c", 0.0688, 0.0688, 0.0688], ["As", "12a", 0.375, 0, 0.25]], "relaxed_in": "r²SCAN+rVV10", "starting_structure": "a calculated one from the Materials Project"}, "ground_state": {"method": "r²SCAN+rVV10", "program": "dft", "energy_above_hull_meV_per_atom": 19, "magnetic_order": "ferromagnetic", "kind_of_order_is_decided_in_this_method": false}, "notes_on_the_results": {"notes": ["A strained cell's electrons did not reach self-consistency.", "The remaining notes are on the crystal's structure and ground state.", "The magnetic order is undecided, since the states that were compared may fill their orbitals differently."]}, "run_times": {"this_calculation": ["r²SCAN+rVV10 relaxation in a fixed cell for the elastic constants, with its SCF unconverged, 7 runs (14 atoms, 9×9×9 k-mesh, spin-polarised): 19 to 47 min each on 16 vCPUs (AMD EPYC), summing to 3.3 h."]}}